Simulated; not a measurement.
{"kind": "the pinning of a ferroelectric domain wall by a point defect", "material": "ZnO", "phase": "wurtzite (P6₃mc), whose non-polar parent has flat hexagonal layers. That phase is assumed, and needn't be the stable one, nor switch in practice", "condition": "on its own relaxed lattice", "wall": "180° wall on (21-30), an IDB* with a kink every 2½ cells, whose step moves those kinks", "defect": "Zr in place of Zn, with a charge of +2", "site": "at (0.333, 0.667, 0) of the non-polar parent's cell", "method": "Plane-wave PAW DFT at 0 K, with no applied field and no zero-point energy, in our DFT code, whose builds are named with the runs below. The main method is r²SCAN+rVV10, on whose forces the structures were relaxed. The periodic cell has 216 sites and two walls, and is 29 Å long. Its vectors are held at the clean cell's, midway through a step. The defect repeats every 8.5 Å along the wall, one to 89 Å², and every energy is for that area. A uniform background balances its charge, with no correction. Its images make a charged sheet, whose field can attract a wall that is more polarisable than a domain. One wall was put at 8 places, 1.1 Å apart. At each, the defect began on its own site, wherever the switching had carried that, and its diffusion wasn't searched. Deep in a domain the defect lies 8.8 Å or more from either wall. Each time DFT relaxed it, the learned potential PET-MAD then relaxed 11 shaken copies, and DFT tried the lowest other forms that it found, and those from the wall's other places, if any. A wall's stated distance leaves out any slide or lean of under a fifth of a step. At its lowest place, the host's moves and any empty site count from a clean cell whose wall lies only about there, which can shift them by 0.1 Å or more. A climbing elastic band joins each place to the next. It began on the clean wall's path, and on another too where PET-MAD found a lower one from other orders of the moving rows. The values in r²SCAN, PBEsol, LDA and HSE06 are single points on the main method's structures, stretched to each one's own lattice, which tend to agree better than separate relaxations would. Our DFT code's energies are on a shifted 2×2×1 k-mesh, at a cutoff of 540 eV (510 in HSE06). Its search for lower electronic states was on for each of those points, which were closed shells, without spin.", "numerical_checks": "For 55 cases in AlN, GaN and ZnO, a cell of 1.5 or 2 times the area, with longer columns, changed 54 bindings by 0.012 eV on average (7% of their mean size, and 0.15 eV at most, though some under 0.04 eV rose by half or more), and one by 0.22 eV, or 46% (GaN's N vacancy with a charge of +3, which took another form in the wider cell). But the barrier through the defect, less the clean wall's, fell in 46 of the 47 that have one, on average by about 100% of its mean size, and in nine enough to change its sign. For three defects in PbTiO₃, at 2.25 times the area, those two changes were 27% and 87%. For six at HfO₂'s Pbca wall, at twice the area, they were 7% and 104%, and for a charged vacancy the second changed sign. At another of HfO₂'s (010) walls three bindings fell by 8 to 38%, most for a charged vacancy that had held the wall partway through a step. So barriers, and such bindings, hold only for the cell that is named. Other walls of fluorites, and the niobates, hadn't been compared so. In 16 cases VASP's bindings on the same structures differed by 4% on average. Three times as many shaken copies changed none of 15 defects in AlN, HfO₂ and PbTiO₃ by over 1 meV, but shakes can miss a lower form altogether. Only fluorites can have had such starts, and the method says if they did. ", "series": ["The 180° wall on (21-30), an IDB* with a kink every 2½ cells, whose step moves those kinks, in ZnO, on its own relaxed lattice, with a defect at (0.333, 0.667, 0) of the non-polar parent's cell, in a supercell of 216 sites, changing the defect"], "lab_check": "No measured barrier or binding energy was found, nor any directly measured wall energy, so those are unchecked. The main method met five of six marks on walls' structure and gap, which were set beforehand. At GaN's (10-10) wall one domain's Ga layers lie 7.5 pm along c from the other's N layers, against a measured 8 ± 1 (7% less), and the wall expands by 4.7 pm, against 0 ± 4, which is the miss (1.7% of the planes' spacing; Labat et al., doi:10.1021/acsnano.5b03857). That plane is lower than (11-20), as is seen. The gap there is unchanged within 0.4%, where luminescence suggests a fall of 0.55% (arXiv:1607.04036). That met its mark only barely, so small changes of a gap shouldn't be trusted. In GaN with 31% Sc, the steps between facing columns are 2% larger for the metals, and 15% smaller for N, than those imaged in a film that its authors modelled at that share (arXiv:2312.08645).", "frame": "The wall lies in the xy plane, with the domain A above it and B below, and a step moves it upwards, so that B grows. From the non-polar parent, A's cations are shifted against its anions towards +x, and B's towards −x, and at a 90° wall both towards +z as well. A row is a line of atoms along x.", "meanings": "The binding energy is how far the lowest of the wall's places lies below the defect deep in the domain that it prefers. It's about zero or negative for a defect that repels the wall. The highest climb is the largest rise from any place to a later one as the wall passes, where steps beyond those calculated are taken to have the clean barrier.", "binding_energy_eV": {"r²SCAN+rVV10": 0.265, "r²SCAN": 0.256, "PBEsol": 0.259, "LDA": 0.282, "HSE06": 0.264}, "energy_deep_in_B_less_that_deep_in_A_eV": {"r²SCAN+rVV10": -0.002, "r²SCAN": 0.0, "PBEsol": 0.001, "LDA": 0.0, "HSE06": 0.002}, "clean_wall's_barrier_eV": {"r²SCAN+rVV10": 0.491, "r²SCAN": 0.486, "PBEsol": 0.482, "LDA": 0.524, "HSE06": 0.486}, "barrier_of_the_step_through_the_defect_upwards_and_downwards_eV": {"r²SCAN+rVV10": [0.078, 0.076], "r²SCAN": [0.089, 0.087], "PBEsol": [0.091, 0.09], "LDA": [0.094, 0.092], "HSE06": [0.112, 0.111]}, "highest_climb_to_pass_the_defect_upwards_and_downwards_eV": {"r²SCAN+rVV10": [0.757, 0.76], "r²SCAN": [0.743, 0.744], "PBEsol": [0.742, 0.741], "LDA": [0.806, 0.806], "HSE06": [0.751, 0.758]}, "agreement": "The methods agree on the sign of the defect's binding energy to the wall, and span 9% of the largest value. The methods agree on the sign of the barrier of the step through the defect, as the mean of its two directions, less the clean wall's, and span 13% of the largest value. The methods agree on the sign of the highest climb to pass the defect, in the harder direction, less the clean wall's barrier, and span 9% of the largest value.", "as_the_wall_passes": {"states": ["defect deep in A", "wall 3.5 Å below the defect", "top of band 1", "wall 2.5 Å below the defect", "top of band 2", "wall 1.1 Å below the defect", "top of band 3", "wall 0.1 Å below the defect", "top of band 4", "wall 0.4 Å above the defect", "top of band 5", "wall 1.8 Å above the defect", "top of band 6", "wall 2.8 Å above the defect", "top of band 7", "wall 3.9 Å above the defect", "defect deep in B"], "energies_eV": {"r²SCAN+rVV10": [0.0, 0.051, 0.493, -0.008, 0.279, -0.187, 0.258, -0.267, -0.189, -0.265, 0.185, -0.106, 0.414, -0.029, 0.471, 0.026, -0.002], "r²SCAN": [0.0, 0.049, 0.488, -0.008, 0.277, -0.184, 0.263, -0.256, -0.167, -0.254, 0.192, -0.105, 0.411, -0.03, 0.465, 0.024, 0.0], "PBEsol": [0.0, 0.044, 0.475, -0.011, 0.258, -0.188, 0.249, -0.259, -0.167, -0.257, 0.176, -0.104, 0.399, -0.032, 0.455, 0.02, 0.001], "LDA": [0.0, 0.05, 0.519, -0.007, 0.281, -0.206, 0.269, -0.282, -0.188, -0.28, 0.193, -0.102, 0.444, -0.028, 0.498, 0.024, 0.0], "HSE06": [0.0, 0.048, 0.494, -0.004, 0.258, -0.205, 0.254, -0.264, -0.151, -0.263, 0.189, -0.099, 0.419, -0.027, 0.47, 0.023, 0.002]}}, "in_r²SCAN+rVV10": {"clean_wall_energy_mJ_per_m2": 209, "single_domain": {"lattice_Å": {"a": 3.226, "c": 5.195}, "change_of_polarisation_as_the_wall_passes_by_Berry_phases_µC_per_cm2": 170.3}, "deep_in_A": {"Zr in place of Zn": {"distances_to_the_nearest_counter_ions_Å": [1.98, 1.98, 1.98, 1.99, 2.98], "Bader_charge": 2.53}, "furthest_move_of_a_host_atom": "O, by 0.23 Å"}, "deep_in_B": {"Zr in place of Zn": {"distances_to_the_nearest_counter_ions_Å": [1.98, 1.98, 1.98, 1.99, 2.98], "Bader_charge": 2.53}, "furthest_move_of_a_host_atom": "O, by 0.24 Å"}, "at_the_lowest_of_the_wall's_places": {"Zr in place of Zn": {"distances_to_the_nearest_counter_ions_Å": [1.98, 2.0, 2.0, 2.13, 2.21], "Bader_charge": 2.58}, "furthest_move_of_a_host_atom": "O, by 0.67 Å"}}, "from_the_last_filled_level_to_the_first_empty_one_on_the_k-mesh_deep_in_A_deep_in_B_and_at_the_lowest_place_eV": {"about": "The charged sheet bends the bands across this cell, which can narrow these by 1 eV or more, and in a squat cell its images can widen them. So they're neither the crystal's gap nor a lone defect's level.", "r²SCAN+rVV10": [1.44, 1.44, 1.37], "HSE06": [2.52, 2.52, 2.44], "with_the_walls_and_no_defect": {"r²SCAN+rVV10": 2.1, "HSE06": 3.34}}, "structure_in_r²SCAN+rVV10": {"about": "The atoms within 3.9 Å of the defect at the lowest of the wall's places, in Å from it.", "atoms": ["Zr 0.000 0.000 0.000", "O -0.187 1.927 0.392", "O -0.248 -1.285 1.514", "O 0.191 -0.618 -1.895", "O 2.130 -0.021 0.058", "O -2.211 -0.043 -0.081", "Zn 2.274 -0.642 -1.880", "Zn -2.334 -1.307 1.483", "Zn -2.442 1.871 0.368", "Zn 0.354 2.466 2.257", "Zn 0.327 -3.151 1.159", "Zn -0.399 -2.504 -2.249", "Zn 2.851 1.815 0.414", "Zn -0.361 3.172 -1.185", "Zn 0.359 -0.630 3.352", "Zn -0.403 0.658 -3.362", "Zn 2.889 -1.269 1.476", "Zn -2.914 -0.632 -1.881", "O 0.243 -3.588 -0.751", "O -0.317 1.186 3.539", "O 0.252 2.429 -2.855"]}, "run_times": ["r²SCAN+rVV10 relaxation of the unit cell in our DFT code, with starts or steps proposed by the learned potential PET-MAD, and its Berry phases (4 atoms): 22 s on 8 vCPUs (AMD EPYC).", "r²SCAN+rVV10 relaxations and elastic bands of a clean wall in our DFT code, with starts or steps proposed by the learned potential PET-MAD (108 atoms): 1,025 s on 8 vCPUs (AMD EPYC).", "r²SCAN+rVV10 single points in our DFT code, with a search for lower electronic states (108 atoms): 145 s on 8 vCPUs (AMD EPYC).", "r²SCAN+rVV10 relaxations and elastic bands of the clean wall in the defect's cell, in our DFT code, with starts or steps proposed by the learned potential PET-MAD (216 atoms): 2,469 s on 32 vCPUs (AMD EPYC).", "r²SCAN+rVV10 relaxations of the defect with the wall at one place, in our DFT code, with starts or steps proposed by the learned potential PET-MAD, 10 runs (216 atoms): 148 to 517 s each on 16 vCPUs (AMD EPYC, Intel Xeon).", "r²SCAN+rVV10 relaxations in our DFT code, where the defect's forms at the wall's places differed, from each other's (216 atoms): 1,993 s on 16 vCPUs (Intel Xeon).", "r²SCAN+rVV10 elastic bands of one step of the wall, in our DFT code, with starts or steps proposed by the learned potential PET-MAD, 7 runs (216 atoms): 1,310 to 3,410 s each on 16 vCPUs (Intel Xeon).", "r²SCAN+rVV10 single points in our DFT code, with a search for lower electronic states, 2 runs (216 atoms): 410 to 3,662 s each on 16 vCPUs (AMD EPYC, Intel Xeon).", "r²SCAN relaxation of the unit cell in our DFT code, with starts or steps proposed by the learned potential PET-MAD, and its Berry phases (4 atoms): 23 s on 8 vCPUs (AMD EPYC).", "r²SCAN single points in our DFT code, with a search for lower electronic states, 2 runs (216 atoms): 437 to 3,830 s each on 16 vCPUs (AMD EPYC, Intel Xeon).", "PBEsol relaxation of the unit cell in our DFT code, with starts or steps proposed by the learned potential PET-MAD, and its Berry phases (4 atoms): 19 s on 8 vCPUs (AMD EPYC).", "PBEsol single points in our DFT code, with a search for lower electronic states, 2 runs (216 atoms): 432 to 2,345 s each on 16 vCPUs (Intel Xeon).", "LDA relaxation of the unit cell in our DFT code, with starts or steps proposed by the learned potential PET-MAD, and its Berry phases (4 atoms): 22 s on 8 vCPUs (AMD EPYC).", "LDA single points in our DFT code, with a search for lower electronic states, 2 runs (216 atoms): 385 to 1,496 s each on 16 vCPUs (AMD EPYC, Intel Xeon).", "HSE06 relaxation of the unit cell in our DFT code, with starts or steps proposed by the learned potential PET-MAD (4 atoms): 25 s on 8 vCPUs (AMD EPYC).", "HSE06 single points in our DFT code, with a search for lower electronic states (216 atoms): 5,694 s on 32 vCPUs (AMD EPYC).", "HSE06 single points in our DFT code, with a search for lower electronic states (216 atoms): 402 s on one H100."]}